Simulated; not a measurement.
{"formula": "Y2Ir3Si", "space_group": "P6_3/mmc", "property": "optical response and colour of a metal", "method": {"name": "r²SCAN", "program": "dft", "known_error": "In our tests on 21 metals, its reflectance near 633 nm missed the measured one by 4 percentage points in the median, but by 19 to 28 in copper, TiN and AuAl₂, and in an earlier test by 38 in VN."}, "notes": ["The spectrum is that of independent particles, without local fields or spin–orbit coupling. The free electrons' damping isn't calculated, but taken as 0.1 eV. The transitions between bands are smeared by 0.1 eV, and their lifetimes, which would smooth peaks and dips, are left out.", "A reflectance is a flat surface's at normal incidence, and the colour is that of its mirror reflection in daylight. They and ε are means over polarisations. The film is free-standing and has that mean ε, and the sunlight is AM1.5G. The sphere is far smaller than the wavelength, and a value for a range is a mean over photon energy. The dip is the lowest clear local minimum from 390 to 750 nm, and its place is only rough.", "The lowest plasmon is taken as the first energy at which ε₁ rises through zero with an ε₂ under 2, or under 5 if that zero is sharp. The strongest peak of energy loss can lie far higher. Over 8 eV ε₁ often grazes zero, so the plasmon can be many eV wide, and another zero could have counted. Its energy hasn't been tested against measurement."], "caution": "The crystal's structure or ground state is in some doubt; see the notes after the results.", "structure": {"cell": {"a": 5.519, "c": 7.88}, "sites": [["Y", "4f", "1/3", "2/3", 0.0625], ["Ir", "6h", 0.8323, 0.6646, 0.25], ["Si", "2a", 0, 0, 0]], "relaxed_in": "r²SCAN", "starting_structure": "a calculated one from the Alexandria database"}, "values": {"unscreened_plasma_energy_of_free_electrons_eV": 3.37, "least_unscreened_plasma_energy_over_polarisations_eV": 2.65, "polarisation_of_plasmon_and_onset": "along c", "lowest_plasmon_eV": 17.18, "interband_onset_eV": null, "reflectance_percent": {"450 nm": 53, "550 nm": 48, "633 nm": 49, "650 nm": 50}, "permittivity_at_633_nm": {"ε1": 1.5, "ε2": 17}, "dip_in_reflectance": {"wavelength_nm": 580, "reflectance_percent": 46}, "interband_ε2": {"0.5 eV": 71, "0.75 eV": 38, "1 eV": 33, "1.25 eV": 43, "1.5 eV": 24, "2 eV": 16, "3 eV": 19, "5 eV": 8.2}, "colour_CIELAB": {"L*": 75, "a*": 1, "b*": -6, "C*": 6}, "sunlight_absorbed_by_an_opaque_piece_percent": 43, "daylight_through_a_10_nm_film_percent": 25, "width_of_hyperbolic_range_eV": 0.0, "absorption_of_a_small_sphere_in_water_um2_per_um3": {"400 to 700 nm": 12, "700 to 1350 nm": 5.0}, "mean_interband_ε2_from_800_to_2500_nm": 39}, "ground_state": {"method": "r²SCAN", "program": "dft", "energy_above_hull_meV_per_atom": 31, "magnetic_order": "none"}, "notes_on_the_results": {"notes": ["The free electrons' plasma energy is 3.37 eV (2.6 across c and 4.5 along c). The plasmon is given for light polarised along c, where the crystal conducts best. That polarisation's ε₁ first rises through zero at 1.67 eV, but with an ε₂ of 25 that is too damped to count as a plasmon. The lowest zero that is sharp, or has little loss, is the plasmon at 17.18 eV.", "Up to 8 eV, the mean ε₂ of the transitions between bands has local peaks of 42 at 1.2 eV and 22 at 2.6 eV. For light polarised along c, the ε₂ of the transitions between bands is already over 1 at 0.3 eV, the lowest energy that is looked at, so no onset is given. A clear window, in which it stays under 1 just above the plasmon, is looked for only where the plasmon lies under 5 eV.", "At 633 nm, by axis, ε is 3.7 + 15i across c and −3.0 + 20i along c. Depending on the polarisation, it reflects 45% across c and 57% along c, a contrast of 12 points.", "The absorption of a small sphere of it in water has no strong, clear peak between 0.5 and 5 eV, but rises to 56 μm² per μm³ by 5 eV. The sphere's plasmon needs ε₁ near −3.5 and a small ε₂.", "From 4.90 eV to 7.85 eV, ε₁ is negative for one polarisation and positive for another, and that is the widest of several such stretches. But to count as hyperbolic it has to be larger in size than ε₂ in both, and no such range is 0.05 eV wide. Within that stretch it comes nearest at 6.92 eV, where ε is 1.9 + 6.4i across c and −3.1 + 5.7i along c.", "The remaining notes are on the crystal's structure and ground state.", "Another structure of this formula, one from Alexandria in space group R-3m, lies 9 meV per atom below the crystal."]}, "run_times": {"this_property": ["r²SCAN single point with independent-particle optics (12 atoms, 384 k-points, 190 bands, k·p interpolation between the k-points): 2.3 min on 4 vCPUs (AMD EPYC)."]}}